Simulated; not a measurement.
{"formula": "Sr2Mg2P3", "space_group": "C2/m", "property": "infrared spectrum", "method": {"name": "r²SCAN, from the harmonic vibrations at Γ and the Born charges", "program": "dft", "known_error": "In our tests of r²SCAN on 200 measured infrared and Raman lines of 41 crystals, half of the frequencies were within 1.6% and nine in ten within 7%, soft ones worst, but no intensity was compared with a measurement."}, "notes": ["By symmetry, the optical modes are 14Ag + 7Bg, seen in Raman spectra alone; and 6Au + 12Bu, seen in infrared spectra alone.", "Only a few kinds of bond are examined in naming a mode's motion, so it may also stretch others.", "The lines are at their harmonic, transverse frequencies. Stability away from Γ wasn't calculated. Intensities are areas, averaged over directions and for a mole of the formula as it's written. A relative one has the largest as 100, and is null where symmetry forbids the line. Brackets give the direction of the field that is absorbed. Only the main shares of the kinetic energy are given."], "structure": {"cell": {"a": 16.12, "b": 4.31, "c": 12.034, "beta": 126.3}, "sites": [["Sr", "4i", 0.1151, 0, 0.4643], ["Sr", "4i", 0.2285, 0, 0.8295], ["Mg", "4i", 0.0883, 0, 0.1552], ["Mg", "4i", 0.4604, 0, 0.1834], ["P", "4i", 0.1152, 0, 0.9633], ["P", "4i", 0.3481, 0, 0.6992], ["P", "4i", 0.4326, 0, 0.3856]], "relaxed_in": "r²SCAN", "starting_structure": "a calculated one from the Alexandria database"}, "values": {"infrared_active_lines": 18, "strongest_line_cm-1": 308, "its_intensity_km_per_mol": 612, "total_intensity_km_per_mol": 3305, "highest_polar_longitudinal_frequency_cm-1": 381, "lines": [{"frequency_cm-1": 83, "symmetry": "Au (∥ b)", "relative_intensity": 0, "raman_active": false, "kinetic_energy": "Sr 93%"}, {"frequency_cm-1": 84, "symmetry": "Bu (⊥ b)", "relative_intensity": 2, "raman_active": false, "kinetic_energy": "Sr 84%"}, {"frequency_cm-1": 85, "symmetry": "Bg", "relative_intensity": null, "raman_active": true, "kinetic_energy": "Sr 85%"}, {"frequency_cm-1": 91, "symmetry": "Bg", "relative_intensity": null, "raman_active": true, "kinetic_energy": "Sr 84%, P 16%"}, {"frequency_cm-1": 97, "symmetry": "Ag", "relative_intensity": null, "raman_active": true, "kinetic_energy": "Sr 85%"}, {"frequency_cm-1": 101, "symmetry": "Ag", "relative_intensity": null, "raman_active": true, "kinetic_energy": "Sr 74%"}, {"frequency_cm-1": 109, "symmetry": "Ag", "relative_intensity": null, "raman_active": true, "kinetic_energy": "Sr 89%"}, {"frequency_cm-1": 122, "symmetry": "Bg", "relative_intensity": null, "raman_active": true, "kinetic_energy": "P 85%"}, {"frequency_cm-1": 129, "symmetry": "Bu (⊥ b)", "relative_intensity": 3, "raman_active": false, "kinetic_energy": "Sr 76%"}, {"frequency_cm-1": 129, "symmetry": "Au (∥ b)", "relative_intensity": 8, "raman_active": false, "kinetic_energy": "P 41%, Sr 31%, Mg 28%"}, {"frequency_cm-1": 130, "symmetry": "Bg", "relative_intensity": null, "raman_active": true, "kinetic_energy": "P 43%, Mg 43%"}, {"frequency_cm-1": 133, "symmetry": "Ag", "relative_intensity": null, "raman_active": true, "kinetic_energy": "Sr 72%, P 17%"}, {"frequency_cm-1": 152, "symmetry": "Bu (⊥ b)", "relative_intensity": 44, "raman_active": false, "kinetic_energy": "Sr 51%, P 35%"}, {"frequency_cm-1": 156, "symmetry": "Au (∥ b)", "relative_intensity": 46, "raman_active": false, "kinetic_energy": "P 80%, Sr 19%"}, {"frequency_cm-1": 159, "symmetry": "Bu (⊥ b)", "relative_intensity": 44, "raman_active": false, "kinetic_energy": "P 66%, Sr 29%"}, {"frequency_cm-1": 165, "symmetry": "Ag", "relative_intensity": null, "raman_active": true, "kinetic_energy": "Sr 43%, P 42%, Mg 15%"}, {"frequency_cm-1": 168, "symmetry": "Bu (⊥ b)", "relative_intensity": 11, "raman_active": false, "kinetic_energy": "P 37%, Sr 33%, Mg 30%"}, {"frequency_cm-1": 175, "symmetry": "Bg", "relative_intensity": null, "raman_active": true, "kinetic_energy": "P 61%, Mg 36%"}, {"frequency_cm-1": 190, "symmetry": "Ag", "relative_intensity": null, "raman_active": true, "kinetic_energy": "P 67%, Mg 24%"}, {"frequency_cm-1": 191, "symmetry": "Au (∥ b)", "relative_intensity": 0, "raman_active": false, "kinetic_energy": "P 61%, Mg 38%"}, {"frequency_cm-1": 192, "symmetry": "Ag", "relative_intensity": null, "raman_active": true, "kinetic_energy": "P 50%, Mg 32%, Sr 18%"}, {"frequency_cm-1": 202, "symmetry": "Bu (⊥ b)", "relative_intensity": 7, "raman_active": false, "kinetic_energy": "P 78%"}, {"frequency_cm-1": 216, "symmetry": "Bu (⊥ b)", "relative_intensity": 42, "raman_active": false, "kinetic_energy": "Mg 49%, P 49%"}, {"frequency_cm-1": 225, "symmetry": "Ag", "relative_intensity": null, "raman_active": true, "kinetic_energy": "Mg 59%, P 36%"}, {"frequency_cm-1": 244, "symmetry": "Bu (⊥ b)", "relative_intensity": 20, "raman_active": false, "kinetic_energy": "P 80%, Mg 20%"}, {"frequency_cm-1": 245, "symmetry": "Ag", "relative_intensity": null, "raman_active": true, "kinetic_energy": "P 56%, Mg 44%"}, {"frequency_cm-1": 247, "symmetry": "Bu (⊥ b)", "relative_intensity": 44, "raman_active": false, "kinetic_energy": "Mg 63%, P 36%"}, {"frequency_cm-1": 273, "symmetry": "Ag", "relative_intensity": null, "raman_active": true, "kinetic_energy": "P 81%, Mg 18%"}, {"frequency_cm-1": 284, "symmetry": "Bu (⊥ b)", "relative_intensity": 8, "raman_active": false, "kinetic_energy": "P 57%, Mg 41%"}, {"frequency_cm-1": 295, "symmetry": "Ag", "relative_intensity": null, "raman_active": true, "kinetic_energy": "Mg 50%, P 49%"}, {"frequency_cm-1": 304, "symmetry": "Bg", "relative_intensity": null, "raman_active": true, "kinetic_energy": "Mg 50%, P 50%"}, {"frequency_cm-1": 308, "symmetry": "Au (∥ b)", "relative_intensity": 100, "raman_active": false, "kinetic_energy": "Mg 57%, P 43%"}, {"frequency_cm-1": 317, "symmetry": "Ag", "relative_intensity": null, "raman_active": true, "kinetic_energy": "Mg 53%, P 47%"}, {"frequency_cm-1": 318, "symmetry": "Au (∥ b)", "relative_intensity": 24, "raman_active": false, "kinetic_energy": "Mg 59%, P 40%"}, {"frequency_cm-1": 321, "symmetry": "Bg", "relative_intensity": null, "raman_active": true, "kinetic_energy": "Mg 62%, P 38%"}, {"frequency_cm-1": 327, "symmetry": "Bu (⊥ b)", "relative_intensity": 71, "raman_active": false, "kinetic_energy": "Mg 55%, P 43%"}, {"frequency_cm-1": 353, "symmetry": "Bu (⊥ b)", "relative_intensity": 64, "raman_active": false, "kinetic_energy": "Mg 59%, P 39%"}, {"frequency_cm-1": 369, "symmetry": "Ag", "relative_intensity": null, "raman_active": true, "kinetic_energy": "Mg 60%, P 39%"}, {"frequency_cm-1": 397, "symmetry": "Ag", "relative_intensity": null, "raman_active": true, "kinetic_energy": "P 93%", "motion": "stretches P–P"}]}, "ground_state": {"method": "r²SCAN", "program": "dft", "energy_above_hull_meV_per_atom": 32, "magnetic_order": "none"}, "notes_on_the_results": {"notes": ["The Born charges, as means over directions and each element's atoms, are 2.42 for Sr, 1.72 for Mg and −2.76 for P. A line's dipole needn't follow from the mean Born charges, since their principal values run from −3.23 to −2.13 for P.", "The remaining notes are on the crystal's structure and ground state.", "At its size, the gap in r²SCAN is typically 20 to 40% too narrow, by our tests, and can be under half the real one."]}, "run_times": {"this_property": ["r²SCAN DFPT Γ-point phonons, permittivity and Born charges with their ground state (14 atoms, 81 k-points, 375-point k-mesh for the density and further k-points of its own for the field's response): 1.9 min on 16 vCPUs (AMD EPYC)."]}}